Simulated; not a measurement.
{"formula": "Pt2Si3", "space_group": "P6_3/mmc", "property": "phonon-limited electrical resistivity", "method": {"name": "An attempt at harmonic phonons and their coupling to the electrons by linear response in PBEsol, with spin–orbit coupling", "program": "dft", "known_error": "In our tests on 16 heavy metals it gave 0.6 to 1.3 times the measured resistivities, and typically 0.85 times."}, "notes": ["The second relaxation has no spin–orbit coupling.", "It's in PBEsol since the DFT code's linear response in r²SCAN doesn't take spin–orbit coupling."], "values": {"resistivity_300K_microohm_cm": null}, "structure": {"cell": {"a": 3.91, "c": 12.011}, "sites": [["Pt", "4f", "1/3", "2/3", 0.1369], ["Si", "2b", 0, 0, 0.25], ["Si", "4f", "1/3", "2/3", 0.5648]], "relaxed_in": "r²SCAN", "starting_structure": "a calculated one from the Materials Project"}, "ground_state": {"method": "r²SCAN", "program": "dft", "energy_above_hull_meV_per_atom": 17, "magnetic_order": "none"}, "notes_on_the_results": {"notes": ["No value is given. In PBEsol it has an imaginary harmonic phonon, of 2.5i meV at Γ. The crystal may distort, or be held by its atoms' own motion, or the functional may be wrong. A mode this small can also come from too few k-points. Over the two modes of that frequency, Pt has 68% of the atoms' mean square displacement and Si 32%. That displacement is 100% in the plane of a and b. Of the mean square motion between Pt and its nearest neighbours (Si), 20% is along the bonds and the rest across them. The run stops at the first phonon past about 2.5i meV, so any that it hadn't reached may be more strongly imaginary. For the linear response, the crystal was first relaxed again in PBEsol, where its volume is 0.6% smaller."]}, "run_times": {"this_property": ["PBEsol single point, 2 runs (10 atoms): 8 s (72 k-points) and 11 s (845 k-points) on 4 vCPUs (AMD EPYC).", "PBEsol relaxation (10 atoms, 300 k-points, 5 steps): 13 s on 4 vCPUs (AMD EPYC).", "PBEsol+SOC DFPT electron–phonon coupling with its ground state, Boltzmann resistivity and Eliashberg equations, stopped early after an imaginary phonon (10 atoms, 243 k-points, 9-point q-mesh): 2.9 min on 60 vCPUs (Intel Xeon).", "Together these used 2.9 vCPU-hours."]}}